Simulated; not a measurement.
{"formula": "C12H16BrFN2Pd", "space_group": "P-1", "property": "spin–orbit splittings at the band edges", "method": {"name": "r²SCAN with spin–orbit coupling", "program": "dft", "known_error": "In our tests on 11 semiconductors with no atom heavier than tellurium, r²SCAN's split-off energies were typically 5% under the measured ones (in Carrier and Wei, arXiv:cond-mat/0403409), while its gaps are usually too narrow, and its spin splittings have had only one test against measurement (Sakano et al., arXiv:1205.3005)."}, "notes": ["The bands, and so the gap, were made self-consistent with spin–orbit coupling, with no atom moved.", "The crystal has an inversion, which with time reversal keeps every level twofold, so no band's spins are split.", "Coordinates of k are in the reciprocal axes of the conventional cell.", "The remaining notes are on the crystal's structure and ground state.", "In a crystal of molecules, the gap in r²SCAN+rVV10 was typically 35 to 45% narrower than by G₀W₀ in our tests."], "values": {"r²SCAN_gap_without_the_coupling_eV": 3.41, "r²SCAN_gap_with_the_coupling_eV": 3.38, "valence_top_at": "zone-boundary point k = (0, 0.5, 0.5)", "conduction_bottom_at": "zone-boundary point k = (0, 0, 0.5)", "valence_spin_splitting_meV": 0, "valence_spin_splitting_coefficient_α_eV_Å": 0, "conduction_spin_splitting_meV": 0, "conduction_spin_splitting_coefficient_α_eV_Å": 0}, "structure": {"cell": {"a": 5.184, "b": 9.992, "c": 13.522, "alpha": 81.05, "beta": 81.4, "gamma": 75.94}, "sites": [["N", "2i", 0.1506, 0.3491, 0.3414], ["N", "2i", 0.2749, 0.3346, 0.9558], ["H", "2i", 0.0729, 0.7295, 0.4772], ["H", "2i", 0.0477, 0.1193, 0.4611], ["H", "2i", 0.093, 0.0732, 0.2178], ["H", "2i", 0.1272, 0.3545, 0.0145], ["H", "2i", 0.1968, 0.9483, 0.906], ["H", "2i", 0.2085, 0.1449, 0.5616], ["H", "2i", 0.2567, 0.6325, 0.3024], ["H", "2i", 0.2155, 0.4528, 0.5], ["H", "2i", 0.2906, 0.1234, 0.0159], ["H", "2i", 0.3279, 0.7845, 0.6722], ["H", "2i", 0.3657, 0.8975, 0.558], ["H", "2i", 0.4402, 0.3579, 0.9753], ["H", "2i", 0.4671, 0.0947, 0.3387], ["H", "2i", 0.4665, 0.8482, 0.0868], ["H", "2i", 0.4756, 0.5752, 0.5796], ["H", "2i", 0.4867, 0.3192, 0.5382], ["Pd", "2i", 0.1211, 0.4631, 0.8331], ["C", "2i", 0.0195, 0.291, 0.8108], ["C", "2i", 0.0467, 0.4228, 0.2764], ["C", "2i", 0.0619, 0.9724, 0.2089], ["C", "2i", 0.1012, 0.0411, 0.8602], ["C", "2i", 0.1062, 0.1965, 0.4965], ["C", "2i", 0.151, 0.7218, 0.2564], ["C", "2i", 0.1429, 0.1704, 0.8707], ["C", "2i", 0.1855, 0.8526, 0.2648], ["C", "2i", 0.295, 0.27, 0.4227], ["C", "2i", 0.3234, 0.1857, 0.9429], ["C", "2i", 0.3866, 0.374, 0.4733], ["C", "2i", 0.467, 0.8358, 0.6207], ["Br", "2i", 0.2905, 0.6615, 0.8781], ["F", "2i", 0.3482, 0.8635, 0.3321]], "relaxed_in": "r²SCAN+rVV10", "starting_structure": "a measured one from the Crystallography Open Database"}, "ground_state": {"method": "r²SCAN+rVV10", "program": "dft", "energy_above_hull_meV_per_atom": 213, "magnetic_order": "none"}, "notes_on_the_results": {"notes": ["Without the coupling, neither edge is a threefold level that lies clear of the other bands, so no split-off energy is given.", "The remaining notes are on the crystal's structure and ground state.", "Its volume ends 5% smaller than in the measured structure from which it began. The calculation leaves out thermal and zero-point expansion."]}, "run_times": {"this_property": ["r²SCAN single point, 2 runs (66 atoms): 7 s (16 k-points) and 12 s (64 k-points) on 16 vCPUs.", "r²SCAN single point with band energies, 2 runs (66 atoms, 16 k-points): 33 s (bands at 45 k-points) and 42 s (bands at 80 k-points) on 16 vCPUs (Intel Xeon).", "r²SCAN+SOC single point with band energies (66 atoms, 16 k-points, with a search for the band edges over many further k-points): 37 s on 16 vCPUs (Intel Xeon).", "Together these used 35 vCPU-minutes."]}}